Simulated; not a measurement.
{"material": "amorphous SiO₂/largely crystalline HfO₂ with an oxide layer of 50% Mg and 50% Rb", "family": "dipole layers between amorphous silica and largely crystalline hafnia", "design": {"dopant": "Rb", "codopant": "Mg", "share": 50}, "added_cations_1e14_per_cm2": {"Mg": 3.63, "Rb": 3.63}, "method": "Learned potentials made this structure. NEP89 quenched the two films, and PET-MAD relaxed them, and then, with every mass set to 25 u, melted the middle of the stack at 5000 K, held it at 3200 K for 4.5 ps, cooled it to 1400 K in 9 ps and then to 100 K, and relaxed it. r²SCAN at 500 eV (PAW, Γ point, dipole correction) then relaxed it for up to 12 steps, towards 0.12 eV/Å. Atoms tagged 0 stayed where the potentials put them, and those tagged 2 moved as one body. The undoped stacks' and crystalline oxides' values were calculated beforehand in the DFT code, with the same PAW files. A threshold shift is the vacuum step of a blank, which is the same stack with a layer of HfO₂, less this stack's.", "check_against_measurements": "This method missed its check: for six elements, differences between mean shifts were 0.32 V off, where 0.25 was allowed and predicting no change gives 0.44. That supports a large change's direction, and not its size. The other quantities are unchecked. No measured shift was compared for Rb.", "limits": "There is no silicon channel, gate metal or fixed charge, and the layer was put at the interface by hand. The potentials have no explicit long-range electrostatics. PET-MAD's energies favour large dipoles more than r²SCAN's do, so it probably exaggerates differences between layers. The slab's free faces can set its gap. The melt's height is fixed by an assumed volume for each oxide, which the added thickness mostly repeats.", "note": "This is one small glass. Its step scatters from glass to glass by 0.6 to 1.2 V, depending on the layer, so only the mean of many is a prediction. A state's shares are as the DFT code divides it among the atoms, and another division would give other shares.", "zero_of_the_shifts": "The blank only adds HfO₂ to HfO₂, which should shift nothing, yet its vacuum step lies 0.26 ± 0.05 V from that of the stack with no layer, for an unknown cause. So the zero of these shifts is unsure by about that much, and those from the blank were mostly more negative than the measured ones.", "threshold_shift_of_all_cells_V": {"mean": -1.329, "standard_error": 0.092, "cells": 126, "mean_from_the_stack_with_no_layer": -1.071}, "r2SCAN": {"vacuum_step_hafnia_less_silica_eV": 0.058, "slab_gap_eV": 4.027, "highest_filled_state_shares": {"O": 0.95, "Si": 0.0, "Hf": 0.05, "Rb": 0.01, "Mg": 0.0}, "lowest_empty_state_shares": {"O": 0.67, "Si": 0.3, "Hf": 0.01, "Rb": 0.02, "Mg": 0.01}, "threshold_shift_V": -1.887, "largest_force_left_eV_per_angstrom": 0.069, "dopants": {"Mg": {"effective_coordination_number": 3.73, "oxygen_bond_angstrom": 1.942, "share_of_its_oxygens_on_Si": 0.6, "share_of_its_oxygens_on_Hf": 0.6}, "Rb": {"effective_coordination_number": 5.94, "oxygen_bond_angstrom": 2.947, "share_of_its_oxygens_on_Si": 0.58, "share_of_its_oxygens_on_Hf": 0.54}}, "Si_O_Si_bridges": 41, "oxygens_on_one_Si": 13, "O_O_bonds": 0}, "structure_from_the_learned_potentials": {"cell_angstrom": [10.5, 10.5, 29.0], "elements": "O O Si O O Si O O O O Si Si O Si O O Si Si Si O Si O O O Si Si O O O O Si Si O O O O Si O O O O O Si O Si Si O Si O O O O Si O O O O O O O O Si O Si Si Si O O Si O O O O O Hf O O O O O O Hf Hf Hf Hf O Hf Hf O O O O O O O Hf O Hf O O O O O O Hf O Hf Hf O O Hf O Hf O O O O O Hf Hf Hf O O Hf O O O Hf O O O Hf Hf O O Hf O O O O Hf Hf O O O O Rb Rb Mg Mg O O Rb O Mg Rb Mg O", "tags": "10011100110111100111001010010100011010000001010000110001011001111111010121122121211112211111222221211221122211222122111111112222111221221211222211111111111111", "positions_angstrom": [[9.063, 3.719, 12.369], [4.109, 6.675, 7.468], [1.584, 4.051, 7.992], [9.273, 10.242, 12.135], [7.586, 5.799, 10.888], [1.399, 2.676, 10.448], [2.352, 7.379, 5.715], [8.678, 5.124, 7.609], [2.278, 1.527, 9.753], [8.294, 3.648, 9.678], [1.629, 8.667, 6.436], [8.754, 6.417, 11.862], [10.292, 5.867, 11.692], [1.588, 8.704, 9.627], [5.096, 1.277, 13.114], [1.655, 8.47, 8.062], [7.398, 9.168, 8.525], [1.217, 6.696, 11.783], [9.295, 9.342, 10.808], [1.833, 2.897, 11.965], [3.836, 0.393, 6.293], [2.869, 3.189, 7.524], [1.678, 7.259, 10.318], [0.127, 3.354, 7.827], [3.244, 7.438, 15.933], [7.943, 5.652, 6.245], [7.91, 9.407, 5.425], [0.224, 9.449, 10.075], [6.96, 10.434, 7.604], [2.324, 5.534, 12.034], [5.672, 6.67, 7.888], [6.789, 10.482, 5.984], [5.194, 10.15, 5.743], [2.933, 9.551, 9.866], [4.078, 9.352, 12.457], [5.534, 3.272, 6.65], [7.821, 0.395, 12.548], [0.074, 8.82, 5.948], [6.182, 8.06, 8.584], [6.534, 6.389, 6.557], [7.602, 4.289, 5.372], [2.514, 9.981, 6.041], [3.943, 3.288, 6.294], [4.734, 0.681, 10.546], [9.007, 8.393, 6.15], [5.045, 0.056, 12.093], [3.984, 0.674, 7.899], [2.973, 6.073, 6.462], [8.116, 2.613, 7.275], [3.692, 1.853, 5.54], [10.298, 2.273, 10.434], [1.65, 4.066, 9.617], [9.042, 3.619, 8.123], [3.614, 4.779, 5.64], [7.008, 1.477, 5.339], [1.084, 4.306, 14.045], [8.846, 6.849, 5.598], [1.237, 7.847, 12.862], [7.825, 0.722, 14.088], [8.65, 8.45, 7.749], [5.913, 5.393, 8.856], [3.526, 0.513, 9.485], [7.798, 1.682, 11.476], [8.913, 2.769, 11.127], [2.206, 4.171, 12.911], [6.78, 4.676, 10.063], [7.495, 7.817, 17.131], [5.794, 3.764, 10.816], [7.038, 2.917, 6.109], [8.067, 9.785, 9.828], [1.665, 5.462, 7.213], [3.693, 3.923, 13.415], [0.492, 6.065, 23.654], [4.453, 2.44, 20.044], [5.287, 3.05, 17.903], [8.132, 7.806, 21.646], [5.411, 0.81, 21.841], [7.008, 2.572, 19.154], [8.176, 2.554, 23.6], [4.398, 9.967, 20.056], [0.486, 2.565, 23.66], [6.113, 0.732, 19.728], [0.314, 6.05, 17.35], [0.598, 4.113, 19.666], [4.852, 4.871, 14.86], [0.484, 9.567, 23.661], [6.884, 4.305, 23.227], [8.367, 8.19, 19.046], [7.866, 4.794, 17.771], [1.555, 5.588, 18.922], [4.358, 7.371, 17.142], [9.414, 5.639, 20.0], [8.132, 4.303, 21.642], [8.176, 9.551, 23.606], [5.411, 4.31, 21.837], [1.634, 7.816, 23.232], [0.161, 0.813, 21.844], [3.1, 0.959, 19.45], [2.882, 7.822, 21.645], [4.708, 1.073, 18.079], [4.274, 3.99, 16.487], [8.132, 0.802, 21.648], [5.411, 7.814, 21.839], [3.82, 6.685, 14.565], [9.652, 4.594, 14.136], [0.159, 7.815, 21.845], [4.296, 2.561, 22.127], [6.882, 7.806, 23.23], [2.931, 8.946, 15.468], [9.471, 1.156, 17.648], [1.632, 0.815, 23.235], [8.181, 6.05, 23.601], [9.547, 2.56, 22.129], [8.933, 3.182, 15.298], [5.735, 2.559, 23.654], [2.927, 9.567, 23.605], [1.58, 0.006, 18.592], [1.576, 2.342, 19.622], [7.478, 4.751, 19.694], [10.418, 0.852, 19.316], [8.604, 2.929, 17.273], [7.144, 9.807, 19.014], [1.886, 6.713, 16.403], [6.049, 6.445, 17.602], [2.882, 4.313, 21.641], [2.932, 6.065, 23.596], [2.93, 2.568, 23.603], [9.549, 6.059, 22.128], [9.624, 9.624, 20.02], [6.343, 5.94, 15.693], [6.987, 6.739, 19.481], [9.545, 9.562, 22.132], [6.881, 0.805, 23.232], [6.693, 2.45, 16.568], [5.738, 6.059, 23.651], [4.299, 6.062, 22.123], [9.549, 2.644, 20.05], [0.161, 4.31, 21.843], [5.492, 4.858, 18.861], [10.363, 4.002, 17.762], [1.637, 4.313, 23.23], [4.295, 9.563, 22.13], [5.734, 9.558, 23.658], [2.882, 0.819, 21.648], [6.589, 9.933, 12.072], [8.862, 7.885, 11.267], [0.202, 9.826, 15.802], [5.622, 10.067, 15.868], [7.154, 2.411, 14.659], [8.018, 6.837, 15.42], [10.012, 7.712, 17.998], [9.69, 5.918, 15.638], [4.796, 7.043, 11.303], [6.233, 3.883, 13.868], [5.199, 3.034, 12.453], [2.432, 8.034, 19.079], [2.853, 8.53, 13.593], [8.398, 6.274, 13.424]]}, "structure_after_r2SCAN": {"cell_angstrom": [10.5, 10.5, 29.0], "elements": "O O Si O O Si O O O O Si Si O Si O O Si Si Si O Si O O O Si Si O O O O Si Si O O O O Si O O O O O Si O Si Si O Si O O O O Si O O O O O O O O Si O Si Si Si O O Si O O O O O Hf O O O O O O Hf Hf Hf Hf O Hf Hf O O O O O O O Hf O Hf O O O O O O Hf O Hf Hf O O Hf O Hf O O O O O Hf Hf Hf O O Hf O O O Hf O O O Hf Hf O O Hf O O O O Hf Hf O O O O Rb Rb Mg Mg O O Rb O Mg Rb Mg O", "tags": "10011100110111100111001010010100011010000001010000110001011001111111010121122121211112211111222221211221122211222122111111112222111221221211222211111111111111", "positions_angstrom": [[9.118, 3.853, 12.478], [4.109, 6.675, 7.468], [1.584, 4.051, 7.992], [9.267, 10.347, 12.148], [7.678, 5.897, 10.881], [1.525, 2.805, 10.532], [2.352, 7.379, 5.715], [8.678, 5.124, 7.609], [2.392, 1.65, 9.827], [8.362, 3.72, 9.703], [1.629, 8.667, 6.436], [8.794, 6.521, 11.927], [10.353, 5.968, 11.908], [1.51, 8.807, 9.614], [4.896, 1.376, 12.994], [1.655, 8.47, 8.062], [7.398, 9.168, 8.525], [1.253, 6.856, 11.877], [9.276, 9.448, 10.821], [2.04, 3.095, 12.01], [3.836, 0.393, 6.293], [2.869, 3.189, 7.524], [1.53, 7.39, 10.362], [0.127, 3.354, 7.827], [3.474, 7.731, 16.018], [7.943, 5.652, 6.245], [7.91, 9.407, 5.425], [0.158, 9.613, 9.993], [6.96, 10.434, 7.604], [2.402, 5.718, 12.044], [5.672, 6.67, 7.888], [6.789, 10.482, 5.984], [5.194, 10.15, 5.743], [2.848, 9.646, 9.865], [4.166, 9.341, 12.356], [5.534, 3.272, 6.65], [7.861, 0.586, 12.584], [0.074, 8.82, 5.948], [6.182, 8.06, 8.584], [6.534, 6.389, 6.557], [7.602, 4.289, 5.372], [2.514, 9.981, 6.041], [3.943, 3.288, 6.294], [4.843, 0.613, 10.443], [9.007, 8.393, 6.15], [5.059, 0.119, 12.048], [3.984, 0.674, 7.899], [2.973, 6.073, 6.462], [8.116, 2.613, 7.275], [3.692, 1.853, 5.54], [10.421, 2.416, 10.577], [1.688, 4.15, 9.608], [9.042, 3.619, 8.123], [3.614, 4.779, 5.64], [7.008, 1.477, 5.339], [1.237, 4.485, 14.092], [8.846, 6.849, 5.598], [1.339, 8.001, 12.952], [7.874, 1.021, 14.097], [8.65, 8.45, 7.749], [5.913, 5.393, 8.856], [3.554, 0.554, 9.492], [7.88, 1.822, 11.467], [9.014, 2.916, 11.219], [2.37, 4.376, 12.968], [6.838, 4.757, 10.098], [7.705, 8.159, 17.23], [5.874, 3.897, 10.935], [7.038, 2.917, 6.109], [8.004, 9.782, 9.855], [1.665, 5.462, 7.213], [3.86, 4.213, 13.494], [0.692, 6.49, 23.828], [4.686, 2.845, 20.212], [5.522, 3.41, 18.056], [8.332, 8.231, 21.819], [5.612, 1.236, 22.014], [7.24, 2.957, 19.314], [8.377, 2.979, 23.774], [4.619, 10.378, 20.234], [0.687, 2.99, 23.833], [6.349, 1.123, 19.923], [0.508, 6.417, 17.453], [0.82, 4.534, 19.837], [5.059, 5.1, 14.979], [0.685, 9.992, 23.834], [7.085, 4.73, 23.401], [8.584, 8.582, 19.177], [8.104, 5.184, 17.922], [1.742, 6.004, 19.034], [4.584, 7.687, 17.222], [9.623, 6.055, 20.164], [8.333, 4.728, 21.816], [8.377, 9.976, 23.78], [5.612, 4.735, 22.011], [1.834, 8.241, 23.405], [0.362, 1.238, 22.017], [3.326, 1.374, 19.627], [3.082, 8.247, 21.818], [4.923, 1.461, 18.246], [4.461, 4.243, 16.598], [8.332, 1.227, 21.821], [5.612, 8.239, 22.013], [3.989, 6.892, 14.678], [9.827, 4.877, 14.204], [0.36, 8.24, 22.018], [4.497, 2.986, 22.3], [7.083, 8.231, 23.404], [3.212, 9.225, 15.479], [9.72, 1.541, 17.849], [1.832, 1.24, 23.408], [8.382, 6.475, 23.774], [9.748, 2.985, 22.302], [9.182, 3.508, 15.452], [5.936, 2.984, 23.828], [3.128, 9.992, 23.778], [1.8, 0.398, 18.795], [1.794, 2.756, 19.802], [7.709, 5.153, 19.859], [10.648, 1.26, 19.531], [8.846, 3.3, 17.464], [7.348, 10.191, 19.171], [2.074, 7.108, 16.518], [6.291, 6.782, 17.714], [3.083, 4.738, 21.815], [3.133, 6.49, 23.769], [3.13, 2.994, 23.777], [9.75, 6.484, 22.302], [9.828, 10.022, 20.179], [6.541, 6.186, 15.811], [7.206, 7.131, 19.608], [9.746, 9.987, 22.306], [7.081, 1.23, 23.405], [6.952, 2.803, 16.738], [5.939, 6.484, 23.825], [4.5, 6.487, 22.296], [9.762, 3.074, 20.213], [0.362, 4.735, 22.017], [5.727, 5.229, 18.985], [10.583, 4.39, 17.923], [1.837, 4.738, 23.403], [4.495, 9.988, 22.304], [5.935, 9.984, 23.832], [3.083, 1.244, 21.822], [6.636, 10.108, 12.17], [8.996, 7.957, 11.283], [0.631, 10.202, 16.135], [5.781, 10.42, 16.034], [7.47, 2.715, 14.849], [8.203, 7.124, 15.511], [10.214, 8.084, 18.103], [9.915, 6.24, 15.666], [4.78, 7.024, 11.276], [6.366, 3.998, 14.002], [5.306, 3.16, 12.606], [2.695, 8.413, 19.214], [3.002, 8.659, 13.643], [8.407, 6.435, 13.485]]}, "run_times": ["melt and quench of 2 cells with the learned potential PET-MAD, 64 runs (158 atoms): 4,064 to 5,571 s each on 4 vCPUs (AMD EPYC).", "r²SCAN relaxation, 126 runs (158 atoms): 115 to 1,168 s each on 16 vCPUs (AMD EPYC, Intel Xeon).", "HSE06 single point, 4 runs (158 atoms): 514 to 966 s each on 16 vCPUs (AMD EPYC, Intel Xeon)."]}